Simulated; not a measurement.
{"material": "amorphous SiO₂/largely crystalline HfO₂ with an oxide layer of 50% Li and 50% Ti", "family": "dipole layers between amorphous silica and largely crystalline hafnia", "design": {"dopant": "Li", "codopant": "Ti", "share": 50}, "added_cations_1e14_per_cm2": {"Li": 3.63, "Ti": 3.63}, "method": "Learned potentials made this structure. NEP89 quenched the two films, and PET-MAD relaxed them, and then, with every mass set to 25 u, melted the middle of the stack at 5000 K, held it at 3200 K for 4.5 ps, cooled it to 1400 K in 9 ps and then to 100 K, and relaxed it. r²SCAN at 500 eV (PAW, Γ point, dipole correction) then relaxed it for up to 12 steps, towards 0.12 eV/Å. Atoms tagged 0 stayed where the potentials put them, and those tagged 2 moved as one body. The undoped stacks' and crystalline oxides' values were calculated beforehand in the DFT code, with the same PAW files. A threshold shift is the vacuum step of a blank, which is the same stack with a layer of HfO₂, less this stack's.", "check_against_measurements": "This method missed its check: for six elements, differences between mean shifts were 0.32 V off, where 0.25 was allowed and predicting no change gives 0.44. That supports a large change's direction, and not its size. The other quantities are unchecked. No measured shift was compared for Li. Measured with Ti alone, in other stacks: about +0.25 V for 1 nm of its oxide (Maeng et al., Applied Physics Letters 96, 082905, 2010).", "limits": "There is no silicon channel, gate metal or fixed charge, and the layer was put at the interface by hand. The potentials have no explicit long-range electrostatics. PET-MAD's energies favour large dipoles more than r²SCAN's do, so it probably exaggerates differences between layers. The slab's free faces can set its gap. The melt's height is fixed by an assumed volume for each oxide, which the added thickness mostly repeats.", "note": "This is one small glass. Its step scatters from glass to glass by 0.6 to 1.2 V, depending on the layer, so only the mean of many is a prediction. A state's shares are as the DFT code divides it among the atoms, and another division would give other shares.", "zero_of_the_shifts": "The blank only adds HfO₂ to HfO₂, which should shift nothing, yet its vacuum step lies 0.26 ± 0.05 V from that of the stack with no layer, for an unknown cause. So the zero of these shifts is unsure by about that much, and those from the blank were mostly more negative than the measured ones.", "threshold_shift_of_all_cells_V": {"mean": -0.652, "standard_error": 0.075, "cells": 128, "mean_from_the_stack_with_no_layer": -0.387}, "r2SCAN": {"vacuum_step_hafnia_less_silica_eV": -1.602, "slab_gap_eV": 2.718, "highest_filled_state_shares": {"O": 0.92, "Si": 0.05, "Hf": 0.0, "Li": 0.02, "Ti": 0.0}, "lowest_empty_state_shares": {"O": 0.2, "Si": 0.0, "Hf": 0.03, "Li": 0.01, "Ti": 0.76}, "threshold_shift_V": 0.214, "largest_force_left_eV_per_angstrom": 0.067, "dopants": {"Li": {"effective_coordination_number": 3.24, "oxygen_bond_angstrom": 1.948, "share_of_its_oxygens_on_Si": 0.77, "share_of_its_oxygens_on_Hf": 0.23}, "Ti": {"effective_coordination_number": 4.09, "oxygen_bond_angstrom": 1.844, "share_of_its_oxygens_on_Si": 0.64, "share_of_its_oxygens_on_Hf": 0.36}}, "Si_O_Si_bridges": 41, "oxygens_on_one_Si": 16, "O_O_bonds": 0}, "structure_from_the_learned_potentials": {"cell_angstrom": [10.5, 10.5, 28.0], "elements": "O O O Si O O Si Si O O O O O O Si O O Si Si O O O Si O O Si Si Si Si O O O Si Si O O O O O O O O O Si O Si O O O O O O Si Si Si O Si O Si O Si O O Si O Si Si O O O O O O O Hf O O O Hf O O O Hf O O O O Hf Hf Hf O Hf Hf Hf O Hf Hf O Hf O Hf Hf O O O Hf Hf O O O O O Hf O O O Hf O O O Hf Hf O Hf O Hf Hf O O O O O O O O O Hf O O O O O O O O O Li O O O Ti O Li O O O Ti Ti O Ti Li Li", "tags": "001010111011001110000110000011110101011110001100110011000111111100001100212122211211121222112121112111212212211112122212222121111112221122221212111111111111111111", "positions_angstrom": [[1.993, 1.491, 8.757], [4.124, 2.274, 7.36], [1.193, 10.383, 14.638], [9.264, 4.665, 5.836], [8.661, 8.97, 10.014], [5.684, 2.677, 5.329], [4.998, 10.302, 9.374], [5.313, 2.961, 9.823], [8.516, 1.004, 10.28], [8.797, 4.752, 7.391], [7.087, 6.729, 10.127], [1.044, 6.092, 10.035], [2.145, 7.383, 7.82], [10.11, 0.345, 8.513], [6.078, 8.126, 13.079], [7.366, 8.436, 12.138], [3.728, 3.368, 9.587], [0.971, 0.713, 7.75], [4.201, 2.12, 5.755], [4.209, 0.537, 5.392], [8.827, 8.846, 5.846], [5.637, 3.131, 11.408], [8.713, 10.347, 9.136], [0.707, 1.694, 6.467], [6.186, 9.282, 5.825], [2.077, 8.446, 6.588], [9.853, 7.606, 6.156], [4.667, 9.713, 6.213], [10.46, 3.49, 13.483], [3.194, 10.238, 12.965], [7.064, 4.011, 13.552], [6.272, 4.028, 9.035], [0.854, 7.152, 8.785], [8.907, 1.344, 11.818], [7.365, 2.613, 7.46], [7.487, 1.335, 12.61], [4.688, 10.034, 7.802], [3.703, 9.979, 10.346], [10.454, 7.336, 12.248], [0.762, 8.424, 9.847], [3.426, 1.039, 15.327], [10.065, 7.369, 7.782], [2.804, 2.816, 5.182], [7.881, 3.848, 8.377], [5.452, 1.352, 9.548], [6.849, 10.293, 15.103], [1.689, 9.894, 7.192], [1.978, 3.761, 7.458], [2.445, 7.964, 11.734], [5.921, 6.622, 13.634], [3.549, 8.567, 5.912], [7.71, 10.076, 7.849], [2.801, 10.183, 14.552], [1.064, 7.439, 11.108], [2.926, 2.761, 8.327], [8.186, 3.61, 5.163], [1.425, 3.113, 6.073], [6.141, 9.306, 9.897], [7.235, 8.23, 10.446], [4.842, 8.406, 12.126], [3.508, 9.192, 11.75], [9.79, 0.157, 12.58], [6.657, 10.13, 16.729], [10.378, 6.149, 13.588], [9.304, 6.249, 5.419], [7.235, 2.443, 5.837], [7.643, 9.903, 6.238], [7.726, 0.898, 5.547], [8.666, 3.881, 9.741], [9.777, 2.701, 12.087], [0.268, 4.088, 5.503], [0.856, 7.983, 5.604], [8.248, 4.845, 22.784], [9.422, 8.411, 19.18], [1.704, 3.092, 22.408], [7.31, 7.506, 16.776], [8.245, 1.346, 22.78], [0.232, 10.093, 21.023], [9.618, 8.342, 21.31], [4.128, 1.466, 19.031], [8.37, 9.904, 14.717], [0.23, 3.094, 21.021], [5.62, 8.362, 17.628], [1.561, 1.148, 18.54], [3.993, 8.263, 19.161], [2.955, 10.1, 20.825], [1.468, 8.943, 18.488], [1.704, 10.093, 22.411], [1.704, 6.592, 22.404], [6.955, 6.592, 22.412], [4.677, 3.244, 13.997], [2.602, 2.949, 18.574], [4.37, 8.345, 21.307], [2.972, 10.139, 18.788], [2.998, 8.345, 22.777], [10.328, 10.106, 18.499], [8.208, 6.762, 18.737], [6.413, 4.866, 15.874], [6.951, 3.092, 22.409], [4.106, 3.076, 16.963], [8.293, 3.112, 18.677], [0.203, 4.839, 17.29], [0.555, 1.344, 22.837], [10.115, 4.706, 14.723], [2.998, 4.842, 22.775], [9.618, 1.343, 21.309], [2.909, 3.152, 15.06], [5.807, 8.347, 22.837], [5.48, 3.092, 21.019], [4.588, 6.552, 17.322], [9.353, 1.386, 19.12], [6.513, 2.577, 17.782], [5.189, 1.277, 16.882], [2.957, 6.594, 20.821], [1.887, 6.447, 16.914], [5.483, 6.595, 21.022], [4.366, 1.342, 21.309], [0.557, 4.846, 22.834], [9.192, 7.064, 14.296], [8.206, 10.093, 20.826], [6.953, 10.093, 22.409], [9.616, 4.843, 21.31], [8.248, 8.343, 22.782], [5.505, 4.575, 17.609], [0.557, 8.34, 22.835], [2.955, 6.453, 18.678], [8.994, 8.059, 15.941], [3.659, 5.268, 14.965], [9.671, 6.605, 17.143], [6.676, 8.033, 19.152], [9.492, 4.873, 19.148], [8.205, 6.593, 20.826], [0.233, 6.592, 21.015], [5.806, 4.843, 22.834], [4.32, 10.0, 17.321], [1.647, 3.425, 16.677], [4.369, 4.843, 21.305], [5.804, 1.342, 22.835], [2.951, 3.089, 20.822], [2.997, 1.345, 22.785], [4.095, 4.763, 19.124], [8.202, 3.097, 20.825], [9.933, 9.758, 16.618], [5.484, 10.094, 21.016], [1.608, 4.773, 18.832], [1.323, 6.641, 14.269], [10.113, 4.258, 10.734], [9.238, 3.503, 17.014], [1.549, 3.097, 13.689], [3.161, 8.681, 15.14], [6.198, 2.553, 13.044], [7.041, 4.999, 18.704], [9.249, 8.821, 12.118], [6.207, 1.282, 14.96], [9.787, 2.173, 14.495], [5.994, 9.137, 14.358], [9.999, 0.427, 14.428], [5.577, 4.986, 14.33], [0.014, 4.91, 12.492], [2.695, 6.856, 15.331], [7.237, 5.005, 10.544], [8.379, 3.949, 15.321]]}, "structure_after_r2SCAN": {"cell_angstrom": [10.5, 10.5, 28.0], "elements": "O O O Si O O Si Si O O O O O O Si O O Si Si O O O Si O O Si Si Si Si O O O Si Si O O O O O O O O O Si O Si O O O O O O Si Si Si O Si O Si O Si O O Si O Si Si O O O O O O O Hf O O O Hf O O O Hf O O O O Hf Hf Hf O Hf Hf Hf O Hf Hf O Hf O Hf Hf O O O Hf Hf O O O O O Hf O O O Hf O O O Hf Hf O Hf O Hf Hf O O O O O O O O O Hf O O O O O O O O O Li O O O Ti O Li O O O Ti Ti O Ti Li Li", "tags": "001010111011001110000110000011110101011110001100110011000111111100001100212122211211121222112121112111212212211112122212222121111112221122221212111111111111111111", "positions_angstrom": [[1.993, 1.491, 8.757], [4.124, 2.274, 7.36], [1.151, 10.432, 14.586], [9.264, 4.665, 5.836], [8.646, 8.967, 10.014], [5.684, 2.677, 5.329], [4.98, 10.323, 9.365], [5.305, 2.988, 9.801], [8.495, 0.994, 10.276], [8.797, 4.752, 7.391], [7.04, 6.743, 10.111], [1.02, 6.11, 10.051], [2.145, 7.383, 7.82], [10.11, 0.345, 8.513], [5.993, 8.18, 13.025], [7.3, 8.465, 12.113], [3.72, 3.393, 9.578], [0.971, 0.713, 7.75], [4.201, 2.12, 5.755], [4.209, 0.537, 5.392], [8.827, 8.846, 5.846], [5.639, 3.2, 11.378], [8.713, 10.343, 9.132], [0.707, 1.694, 6.467], [6.186, 9.282, 5.825], [2.077, 8.446, 6.588], [9.853, 7.606, 6.156], [4.667, 9.713, 6.213], [10.37, 3.511, 13.464], [3.195, 10.279, 12.923], [7.022, 4.063, 13.531], [6.263, 4.048, 9.003], [0.854, 7.152, 8.785], [8.856, 1.346, 11.817], [7.365, 2.613, 7.46], [7.423, 1.355, 12.584], [4.688, 10.034, 7.802], [3.671, 9.988, 10.314], [10.356, 7.356, 12.207], [0.739, 8.444, 9.819], [3.375, 1.096, 15.255], [10.065, 7.369, 7.782], [2.804, 2.816, 5.182], [7.881, 3.848, 8.377], [5.429, 1.373, 9.555], [6.74, 10.376, 15.0], [1.689, 9.894, 7.192], [1.978, 3.761, 7.458], [2.338, 8.037, 11.764], [5.889, 6.708, 13.672], [3.549, 8.567, 5.912], [7.71, 10.076, 7.849], [2.755, 10.231, 14.494], [0.994, 7.477, 11.097], [2.926, 2.761, 8.327], [8.186, 3.61, 5.163], [1.425, 3.113, 6.073], [6.125, 9.339, 9.897], [7.206, 8.245, 10.423], [4.751, 8.342, 12.054], [3.454, 9.21, 11.715], [9.723, 0.171, 12.606], [6.515, 10.194, 16.62], [10.284, 6.189, 13.552], [9.304, 6.249, 5.419], [7.235, 2.443, 5.837], [7.643, 9.903, 6.238], [7.726, 0.898, 5.547], [8.649, 3.87, 9.748], [9.721, 2.704, 12.077], [0.268, 4.088, 5.503], [0.856, 7.983, 5.604], [8.057, 4.934, 22.684], [9.245, 8.512, 19.065], [1.512, 3.181, 22.308], [7.175, 7.579, 16.687], [8.054, 1.434, 22.679], [0.041, 10.182, 20.922], [9.427, 8.431, 21.209], [3.95, 1.554, 18.952], [8.248, 9.93, 14.638], [0.039, 3.183, 20.92], [5.469, 8.425, 17.525], [1.389, 1.229, 18.441], [3.817, 8.339, 19.062], [2.764, 10.189, 20.724], [1.296, 9.035, 18.379], [1.513, 10.182, 22.31], [1.513, 6.68, 22.303], [6.764, 6.682, 22.311], [4.613, 3.31, 13.919], [2.439, 3.03, 18.468], [4.179, 8.434, 21.206], [2.804, 10.219, 18.692], [2.807, 8.434, 22.676], [10.167, 10.206, 18.399], [8.053, 6.838, 18.632], [6.299, 4.916, 15.826], [6.76, 3.181, 22.308], [3.976, 3.142, 16.878], [8.136, 3.201, 18.586], [0.046, 4.898, 17.15], [0.364, 1.433, 22.736], [10.059, 4.757, 14.732], [2.808, 4.931, 22.674], [9.427, 1.432, 21.208], [2.835, 3.229, 14.98], [5.616, 8.436, 22.736], [5.289, 3.181, 20.918], [4.432, 6.617, 17.227], [9.183, 1.47, 19.026], [6.36, 2.656, 17.727], [5.066, 1.339, 16.806], [2.766, 6.684, 20.72], [1.753, 6.535, 16.804], [5.292, 6.684, 20.921], [4.174, 1.431, 21.208], [0.366, 4.935, 22.734], [9.104, 7.102, 14.258], [8.015, 10.182, 20.725], [6.762, 10.182, 22.308], [9.425, 4.932, 21.209], [8.057, 8.432, 22.682], [5.352, 4.634, 17.542], [0.366, 8.429, 22.734], [2.79, 6.533, 18.572], [8.862, 8.129, 15.865], [3.577, 5.305, 14.902], [9.547, 6.689, 17.065], [6.504, 8.094, 19.054], [9.333, 4.954, 19.046], [8.014, 6.682, 20.726], [0.042, 6.681, 20.914], [5.615, 4.932, 22.733], [4.2, 10.084, 17.273], [1.528, 3.484, 16.576], [4.178, 4.932, 21.204], [5.613, 1.431, 22.734], [2.76, 3.178, 20.721], [2.806, 1.434, 22.684], [3.927, 4.842, 19.033], [8.011, 3.186, 20.724], [9.812, 9.88, 16.497], [5.294, 10.183, 20.915], [1.444, 4.852, 18.715], [1.256, 6.667, 14.183], [10.112, 4.254, 10.714], [9.078, 3.566, 16.92], [1.473, 3.166, 13.625], [3.104, 8.733, 15.104], [6.157, 2.601, 13.02], [6.882, 5.082, 18.628], [9.171, 8.859, 12.12], [6.146, 1.39, 14.889], [9.723, 2.2, 14.49], [5.843, 9.272, 14.228], [9.929, 0.448, 14.464], [5.503, 5.04, 14.269], [-0.149, 4.932, 12.484], [2.62, 6.906, 15.253], [7.223, 5.022, 10.528], [8.234, 4.021, 15.238]]}, "run_times": ["melt and quench of 2 cells with the learned potential PET-MAD, 64 runs (162 atoms): 2,114 to 5,623 s each on 4 vCPUs (AMD EPYC, Intel Xeon).", "r²SCAN relaxation, 128 runs (162 atoms): 72 to 1,006 s each on 16 vCPUs (AMD EPYC, Intel Xeon).", "HSE06 single point, 4 runs (162 atoms): 407 to 1,090 s each on 16 vCPUs (AMD EPYC, Intel Xeon)."]}